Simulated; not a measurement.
{"formula": "TiNiGa", "space_group": "P-62m", "property": "thermal expansion", "method": {"name": "harmonic phonons by finite displacements in r²SCAN", "program": "Our DFT code for the forces and phonopy 4.13 for the interpolation, with our own scripts for the force constants and sums", "known_error": "In our tests of r²SCAN, 11 of 136 crystals with a measured structure had an imaginary mode, and in 7 crystals whose lowest mode was at 20i to 73i cm⁻¹, VASP's lay within 9 cm⁻¹ of it."}, "notes": ["The electrons are smeared by 0.15 eV, which weakens any anomaly that comes from the Fermi surface.", "The k-points can move a metal's low modes far: in our tests a denser mesh raised one by half in one metal, and made a large imaginary one real in another.", "The spectrum is that of this magnetic state, and weak moments that the real metal lacks could hide an instability."], "caution": "Some of these results are doubtful; see the notes after them.", "structure": {"cell": {"a": 6.818, "c": 3.04}, "sites": [["Ti", "3f", 0.3897, 0, 0], ["Ni", "1a", 0, 0, 0], ["Ni", "2d", "1/3", "2/3", 0.5], ["Ga", "3g", 0.7242, 0, 0.5]], "relaxed_in": "r²SCAN", "starting_structure": "a measured one from the Crystallography Open Database"}, "values": {"mean_linear_expansion_at_300_K_1e-6_per_K": null}, "ground_state": {"method": "r²SCAN", "program": "our DFT code", "energy_above_hull_meV_per_atom": 0, "magnetic_order": "ferromagnetic", "kind_of_order_is_decided_in_this_method": false}, "notes_on_the_results": {"notes": ["No expansion was calculated, since the quasi-harmonic approximation needs every phonon to be real.", "The imaginary modes weren't calculated again with more k-points, although too few can make one where the bands are steep.", "There are imaginary modes at 2 of the 6 wavevectors that were calculated. The lowest calculated mode is 44i cm⁻¹ at A. It has 87% of its kinetic energy on Ni and 13% on Ti, and moves the atoms mostly along c. Ni moves furthest. So in r²SCAN the crystal would distort at 0 K, but that functional can invent such a mode in a magnetic metal. In our test it gave a stable ferromagnet (hcp Co) a mode of about 250i cm⁻¹ in two codes, where PBEsol has a real one at 266 cm⁻¹.", "The remaining notes are on the crystal's structure and ground state.", "Learned potentials relaxed some other structures of this formula and put them higher, and DFT didn't calculate them, so one may still be lower.", "The magnetic order is undecided, since the lowest states are too close to rank with confidence. DFT often gives a metal weak moments that the real one lacks, so this one's may not be real."]}, "run_times": {"this_property": ["Our DFT code, r²SCAN single point (9 atoms, 768 k-points, spin-polarised): 59 s on 4 vCPUs (AMD EPYC).", "Our DFT code, r²SCAN single point, 39 runs (spin-polarised): from 54 s (9 atoms, 768 k-points) to 13 min (36 atoms, 192 k-points) on 16 vCPUs, summing to 2.9 h.", "phonopy, phonon spectrum and thermal properties from given force constants (9 atoms): 2 s on 4 vCPUs (Intel Xeon).", "phonopy, phonon density of states from given force constants (9 atoms): 2 s on 4 vCPUs (Intel Xeon).", "Together these used 47 vCPU-hours."]}}